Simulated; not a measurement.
{"material": "CuAu(101) on Ni₂Si(101) (Co₂Si structure)", "family": "metal films on silicides and a germanide", "design": {"metal": "CuAu(101)", "substrate": "Ni2Si(101)"}, "interface": "CuAu(101) on Ni₂Si(101) (Co₂Si structure)", "metal_structure": "L1₀", "model": "A clean film on a clean face, at 0 K. It is strained to a common cell with at least six of its atoms to a layer, and never to a smaller one or a multiple of that, even where the two lattices match, so it usually meets the face at many different sites. The work of adhesion is the work to part them, or twice the metal's surface energy if that is less. The contact angle follows from it by the Young–Dupré equation.", "method": "r²SCAN+rVV10 with PAW at 450 eV, in the DFT code. The learned potential PET-MAD searched for the face's reconstruction and the film's placing, and DFT relaxed the lowest that it found, with the ceramic's lower half held and the film's outer layers rigid. There is no dipole correction. Each material's crystal and surface energy, and an insulator's band edges, were calculated once beforehand, and aren't among this design's timed runs.", "check_against_measurements": {"summary": "No measurement of wetting was found for these crystals, so the values are unchecked. On insulating oxides and halides, the same method's changes were 0.73 J/m² off, against 0.84 for predicting none.", "properties": {}}, "warnings": ["The film is perfectly ordered, and none of its elements is let gather at a face. Its contact angle is only formal."], "work_of_adhesion_J_per_m2": 2.81, "work_to_part_J_per_m2": 2.99, "work_to_part_before_sides_relax_J_per_m2": 3.21, "work_to_part_by_PET_MAD_J_per_m2": 2.36, "given_back_as_sides_relax_J_per_m2": {"film": 0.16, "ceramic": 0.06}, "contact_angle_degrees": 0, "metal_surface_energy_J_per_m2": 1.41, "ceramic_surface_energy_mean_of_both_faces_J_per_m2": 2.36, "first_layer_above_highest_ceramic_atom_angstrom": 1.79, "first_layer_to_nearest_ceramic_atom": {"Au–Si": {"least_angstrom": 2.42, "mean_angstrom": 2.81, "film_atoms": 5, "film_atoms_near_the_least": 3, "near_means_within_angstrom": 0.35}, "Au–Ni": {"least_angstrom": 2.55, "mean_angstrom": 2.7, "film_atoms": 5, "film_atoms_near_the_least": 5, "near_means_within_angstrom": 0.35}, "Cu–Si": {"least_angstrom": 2.41, "mean_angstrom": 2.62, "film_atoms": 5, "film_atoms_near_the_least": 4, "near_means_within_angstrom": 0.35}, "Cu–Ni": {"least_angstrom": 2.43, "mean_angstrom": 2.47, "film_atoms": 5, "film_atoms_near_the_least": 5, "near_means_within_angstrom": 0.35}}, "in_the_top_angstrom_of_a_cell_of_the_bare_face": "2 Si and 3 Ni", "area_angstrom2": 63.1, "film_principal_strains": [0.0177, -0.0388], "angle_as_laid_between_film_shortest_in_plane_bond_and_face_shortest_repeat_degrees": 18.3, "k_mesh": [4, 3, 1], "crystals": ["Ni₂Si is indexed in Pnma, with a = 4.908 Å, b = 3.693 Å, c = 6.997 Å, as DFT relaxed it. It started from the Crystallography Open Database's entry 2310985, which PET-MAD relaxed first.", "CuAu is indexed in P4/mmm, with a = 2.845 Å, c = 3.533 Å, as DFT relaxed it. It started from the Crystallography Open Database's entry 9004223, which PET-MAD relaxed first."], "structure_relaxed_by_PET_MAD": {"cell_angstrom": [[0.0, -7.386, 0.0], [8.547, -3.693, 0.0], [0.0, 0.0, 30.678]], "elements": ["Si", "Si", "Ni", "Ni", "Ni", "Ni", "Ni", "Ni", "Si", "Si", "Ni", "Ni", "Ni", "Ni", "Si", "Si", "Ni", "Ni", "Ni", "Ni", "Ni", "Ni", "Si", "Si", "Si", "Si", "Ni", "Ni", "Ni", "Ni", "Ni", "Ni", "Si", "Si", "Ni", "Ni", "Ni", "Ni", "Si", "Si", "Ni", "Ni", "Ni", "Ni", "Ni", "Ni", "Si", "Si", "Si", "Si", "Ni", "Ni", "Ni", "Ni", "Ni", "Ni", "Si", "Si", "Ni", "Ni", "Ni", "Ni", "Si", "Si", "Ni", "Ni", "Ni", "Ni", "Ni", "Ni", "Si", "Si", "Cu", "Cu", "Cu", "Cu", "Cu", "Au", "Au", "Au", "Au", "Au", "Cu", "Cu", "Cu", "Cu", "Cu", "Au", "Au", "Au", "Au", "Au", "Cu", "Cu", "Cu", "Cu", "Cu", "Au", "Au", "Au", "Au", "Au", "Cu", "Cu", "Cu", "Cu", "Cu", "Au", "Au", "Au", "Au", "Au"], "positions_angstrom": [[3.982, -6.465, 5.5], [3.982, -2.772, 5.5], [5.593, -4.619, 5.728], [5.593, -8.312, 5.728], [1.741, -6.465, 6.047], [1.741, -2.772, 6.047], [8.188, -4.619, 5.968], [8.188, -8.312, 5.968], [6.932, -6.465, 5.98], [6.932, -10.159, 5.98], [3.382, -4.618, 6.659], [3.382, -8.312, 6.659], [5.081, -6.464, 7.516], [5.081, -2.771, 7.516], [1.294, -4.617, 7.457], [1.294, -0.924, 7.457], [8.478, -10.157, 7.761], [8.478, -6.464, 7.761], [6.675, -4.617, 7.993], [6.675, -8.31, 7.993], [2.605, -6.464, 8.396], [2.605, -2.771, 8.396], [4.388, -4.617, 8.668], [4.388, -8.31, 8.668], [6.897, -6.463, 9.381], [6.897, -10.157, 9.381], [0.116, -4.617, 9.55], [0.116, -0.924, 9.55], [4.588, -6.463, 10.061], [4.588, -2.77, 10.061], [2.656, -4.617, 10.109], [2.656, -8.31, 10.109], [1.299, -6.463, 10.306], [1.299, -2.77, 10.306], [6.222, -4.616, 10.574], [6.222, -8.31, 10.574], [7.849, -6.463, 11.461], [7.845, -10.16, 11.458], [4.244, -4.616, 11.78], [4.255, -8.311, 11.79], [2.89, -6.467, 11.973], [2.885, -2.769, 11.976], [0.966, -4.626, 11.97], [0.956, -0.915, 11.973], [5.475, -6.447, 12.411], [5.468, -2.784, 12.418], [7.201, -4.62, 12.689], [7.211, -8.31, 12.678], [1.061, -6.48, 13.371], [1.026, -2.755, 13.332], [2.852, -4.622, 13.706], [2.83, -8.312, 13.704], [7.283, -6.464, 14.094], [7.307, -10.159, 14.071], [5.482, -4.615, 14.231], [5.45, -8.312, 14.149], [4.14, -6.455, 14.441], [4.147, -2.776, 14.485], [0.403, -4.61, 14.496], [0.386, -0.934, 14.594], [2.115, -6.474, 15.406], [2.079, -2.776, 15.352], [7.023, -4.64, 16.015], [7.021, -8.31, 15.859], [5.698, -6.488, 16.089], [5.744, -2.793, 16.087], [3.755, -4.588, 16.087], [3.815, -8.32, 16.039], [8.348, -6.51, 16.341], [8.39, -10.098, 16.291], [1.43, -4.635, 16.526], [1.55, -0.942, 16.575], [4.942, -11.145, 18.255], [6.632, -13.34, 18.324], [8.322, -8.169, 18.31], [10.02, -10.257, 18.245], [3.174, -8.796, 18.387], [4.057, -6.267, 18.214], [5.709, -8.523, 18.182], [7.426, -10.732, 18.574], [9.17, -12.917, 18.666], [11.001, -15.047, 18.607], [3.433, -12.477, 20.73], [5.104, -7.245, 20.565], [6.777, -9.373, 20.693], [8.507, -11.626, 20.817], [10.231, -13.893, 20.834], [5.962, -12.021, 20.67], [7.657, -14.249, 20.667], [9.381, -9.073, 20.659], [11.093, -11.269, 20.646], [4.25, -9.819, 20.624], [5.452, -10.646, 22.962], [7.162, -12.862, 22.962], [8.871, -15.078, 22.962], [10.58, -9.908, 22.962], [3.743, -8.43, 22.962], [4.598, -13.232, 22.962], [6.307, -8.061, 22.962], [8.017, -10.277, 22.962], [9.726, -12.493, 22.962], [2.889, -11.016, 22.962], [4.108, -11.809, 25.178], [5.817, -14.025, 25.178], [7.526, -8.854, 25.178], [9.236, -11.07, 25.178], [10.945, -13.286, 25.178], [6.672, -11.44, 25.178], [8.381, -13.655, 25.178], [10.09, -15.871, 25.178], [3.253, -7.008, 25.178], [4.962, -9.224, 25.178]]}, "structure_relaxed_by_DFT": {"cell_angstrom": [[0.0, -7.386, 0.0], [8.547, -3.693, 0.0], [0.0, 0.0, 30.678]], "elements": ["Si", "Si", "Ni", "Ni", "Ni", "Ni", "Ni", "Ni", "Si", "Si", "Ni", "Ni", "Ni", "Ni", "Si", "Si", "Ni", "Ni", "Ni", "Ni", "Ni", "Ni", "Si", "Si", "Si", "Si", "Ni", "Ni", "Ni", "Ni", "Ni", "Ni", "Si", "Si", "Ni", "Ni", "Ni", "Ni", "Si", "Si", "Ni", "Ni", "Ni", "Ni", "Ni", "Ni", "Si", "Si", "Si", "Si", "Ni", "Ni", "Ni", "Ni", "Ni", "Ni", "Si", "Si", "Ni", "Ni", "Ni", "Ni", "Si", "Si", "Ni", "Ni", "Ni", "Ni", "Ni", "Ni", "Si", "Si", "Cu", "Cu", "Cu", "Cu", "Cu", "Au", "Au", "Au", "Au", "Au", "Cu", "Cu", "Cu", "Cu", "Cu", "Au", "Au", "Au", "Au", "Au", "Cu", "Cu", "Cu", "Cu", "Cu", "Au", "Au", "Au", "Au", "Au", "Cu", "Cu", "Cu", "Cu", "Cu", "Au", "Au", "Au", "Au", "Au"], "positions_angstrom": [[3.982, -6.465, 5.5], [3.982, -2.772, 5.5], [5.593, -4.619, 5.728], [5.593, -8.312, 5.728], [1.741, -6.465, 6.047], [1.741, -2.772, 6.047], [8.188, -4.619, 5.968], [8.188, -8.312, 5.968], [6.932, -6.465, 5.98], [6.932, -10.159, 5.98], [3.382, -4.618, 6.659], [3.382, -8.312, 6.659], [5.081, -6.464, 7.516], [5.081, -2.771, 7.516], [1.294, -4.617, 7.457], [1.294, -0.924, 7.457], [8.478, -10.157, 7.761], [8.478, -6.464, 7.761], [6.675, -4.617, 7.993], [6.675, -8.31, 7.993], [2.605, -6.464, 8.396], [2.605, -2.771, 8.396], [4.388, -4.617, 8.668], [4.388, -8.31, 8.668], [6.897, -6.463, 9.381], [6.897, -10.157, 9.381], [0.116, -4.617, 9.55], [0.116, -0.924, 9.55], [4.588, -6.463, 10.061], [4.588, -2.77, 10.061], [2.656, -4.617, 10.109], [2.656, -8.31, 10.109], [1.299, -6.463, 10.306], [1.299, -2.77, 10.306], [6.222, -4.616, 10.574], [6.222, -8.31, 10.574], [7.843, -6.459, 11.456], [7.838, -10.158, 11.449], [4.244, -4.614, 11.725], [4.255, -8.31, 11.745], [2.892, -6.463, 11.942], [2.888, -2.77, 11.949], [0.951, -4.626, 11.98], [0.939, -0.91, 11.99], [5.445, -6.444, 12.454], [5.438, -2.784, 12.459], [7.174, -4.615, 12.663], [7.196, -8.308, 12.649], [1.141, -6.475, 13.382], [1.097, -2.754, 13.337], [2.927, -4.623, 13.676], [2.907, -8.308, 13.664], [7.361, -6.461, 14.06], [7.377, -10.154, 14.038], [5.528, -4.617, 14.247], [5.51, -8.306, 14.169], [4.184, -6.454, 14.505], [4.201, -2.772, 14.53], [0.452, -4.608, 14.483], [0.434, -0.926, 14.565], [2.143, -6.474, 15.405], [2.126, -2.778, 15.334], [7.068, -4.629, 15.96], [7.1, -8.296, 15.841], [5.772, -6.498, 16.089], [5.816, -2.767, 16.091], [3.783, -4.589, 16.091], [3.846, -8.307, 16.02], [8.411, -6.468, 16.326], [8.419, -10.11, 16.28], [1.491, -4.628, 16.501], [1.599, -0.957, 16.545], [4.97, -11.093, 18.181], [6.702, -13.275, 18.251], [8.363, -8.146, 18.228], [10.089, -10.235, 18.17], [3.235, -8.799, 18.317], [4.119, -6.237, 18.214], [5.765, -8.476, 18.162], [7.462, -10.694, 18.575], [9.221, -12.868, 18.656], [11.025, -15.037, 18.6], [3.349, -12.55, 20.702], [5.031, -7.294, 20.558], [6.687, -9.413, 20.679], [8.417, -11.695, 20.802], [10.15, -13.972, 20.808], [5.885, -12.061, 20.575], [7.592, -14.286, 20.563], [9.299, -9.131, 20.558], [11.011, -11.334, 20.554], [4.176, -9.868, 20.548], [5.466, -10.637, 22.875], [7.175, -12.853, 22.875], [8.884, -15.068, 22.875], [10.594, -9.898, 22.875], [3.756, -8.421, 22.875], [4.611, -13.222, 22.875], [6.32, -8.051, 22.875], [8.03, -10.267, 22.875], [9.739, -12.483, 22.875], [2.902, -11.006, 22.875], [4.121, -11.799, 25.091], [5.83, -14.015, 25.091], [7.539, -8.844, 25.091], [9.249, -11.06, 25.091], [10.958, -13.276, 25.091], [6.685, -11.43, 25.091], [8.394, -13.646, 25.091], [10.103, -15.862, 25.091], [3.266, -6.998, 25.091], [4.976, -9.214, 25.091]]}, "work_of_adhesion_is_capped": "The calculated work to part is larger than the metal's own work of cohesion, so the work of adhesion is the latter. The work to part is the interface's, and a margin of under about 0.1 J/m² doesn't settle which would break first.", "run_times": ["search of a film's placings with PET-MAD (112 atoms): 58 s on 16 vCPUs (Intel Xeon).", "r²SCAN+rVV10 relaxation of a slab, 5 runs (40 to 112 atoms): 65 to 561 s each on 16 vCPUs (Intel Xeon)."]}